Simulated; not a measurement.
{"formula": "Ga27As26N", "space_group": "P1", "property": "point defect", "of": {"defect": "Mg on Ga's site", "site": ["Ga", "1a", 0.7044, 0.3786, 0.3759]}, "method": {"name": "DD-RSH-CAM supercell at one k-point, with the atoms held where r²SCAN left them after a search in PBEsol, and corrected for its size", "program": "VASP 6.6.1, with our DFT code for the band gap and the permittivities, and pydefect 0.10.1 for the correction", "known_error": "Four deep acceptors' levels were 0.4 to 1.2 eV deeper than measured."}, "notes": ["But for a few atoms, the crystal's cell is nearly 27 copies of a smaller one. The smaller cell's bands and phonon branches are folded into this one's zone, so a gap may be direct, or a state or mode lie at Γ, only by that folding.", "Only the nearest neighbours are listed, so longer bonds may be left out.", "A shallow level's depth isn't the hybrid's own, since the model takes its mass and permittivity from the study in r²SCAN."], "caution": "Some of these results are doubtful; see the notes after them.", "values": {"host_band_gap_eV": 1.18, "stable_charges": [0, -1], "transition_levels": [{"charges": "0/-1", "above_valence_band_eV": 0.02, "below_conduction_band_eV": 1.15, "kind": "shallow acceptor"}]}, "structure": {"cell": {"a": 6.882, "b": 13.181, "c": 14.335, "alpha": 67.9, "beta": 85.42, "gamma": 85.01}, "sites": [["Ga", "1a", 0, 0, 0], ["Ga", "1a", 0.0177, 0.1609, 0.4059], ["Ga", "1a", 0.0405, 0.0774, 0.6989], ["Ga", "1a", 0.1148, 0.2237, 0.1156], ["Ga", "1a", 0.1475, 0.2975, 0.8168], ["Ga", "1a", 0.1812, 0.3713, 0.5194], ["Ga", "1a", 0.2198, 0.4449, 0.2231], ["Ga", "1a", 0.2599, 0.5225, 0.9256], ["Ga", "1a", 0.2938, 0.5942, 0.6295], ["Ga", "1a", 0.3386, 0.6636, 0.334], ["Ga", "1a", 0.3704, 0.7435, 0.0373], ["Ga", "1a", 0.4067, 0.8224, 0.7366], ["Ga", "1a", 0.4372, 0.8952, 0.4421], ["Ga", "1a", 0.482, 0.9686, 0.1477], ["Ga", "1a", 0.5194, 0.041, 0.8449], ["Ga", "1a", 0.573, 0.1292, 0.5289], ["Ga", "1a", 0.605, 0.1901, 0.2831], ["Ga", "1a", 0.6293, 0.2587, 0.9705], ["Ga", "1a", 0.6667, 0.3339, 0.6692], ["Ga", "1a", 0.7044, 0.3786, 0.3759], ["Ga", "1a", 0.7416, 0.4822, 0.0754], ["Ga", "1a", 0.7755, 0.5571, 0.7779], ["Ga", "1a", 0.8087, 0.6281, 0.4793], ["Ga", "1a", 0.8485, 0.6998, 0.1887], ["Ga", "1a", 0.8888, 0.7797, 0.8882], ["Ga", "1a", 0.9213, 0.8525, 0.5898], ["Ga", "1a", 0.9612, 0.9253, 0.2972], ["As", "1a", 0.0252, 0.804, 0.0298], ["As", "1a", 0.0615, 0.8817, 0.7291], ["As", "1a", 0.0897, 0.9627, 0.4333], ["As", "1a", 0.1371, 0.0294, 0.1391], ["As", "1a", 0.1745, 0.1032, 0.8408], ["As", "1a", 0.2103, 0.1797, 0.5378], ["As", "1a", 0.2466, 0.2488, 0.259], ["As", "1a", 0.2868, 0.3262, 0.9562], ["As", "1a", 0.3226, 0.3991, 0.6586], ["As", "1a", 0.368, 0.4664, 0.363], ["As", "1a", 0.3983, 0.5482, 0.066], ["As", "1a", 0.4342, 0.6257, 0.7666], ["As", "1a", 0.4671, 0.6983, 0.4716], ["As", "1a", 0.5096, 0.7718, 0.1768], ["As", "1a", 0.5456, 0.8452, 0.8783], ["As", "1a", 0.5833, 0.927, 0.577], ["As", "1a", 0.6216, 0.9983, 0.2883], ["As", "1a", 0.6572, 0.0671, 0.9875], ["As", "1a", 0.6947, 0.1435, 0.6832], ["As", "1a", 0.7669, 0.2855, 0.1136], ["As", "1a", 0.8032, 0.3612, 0.8104], ["As", "1a", 0.836, 0.4308, 0.5079], ["As", "1a", 0.8742, 0.5021, 0.2193], ["As", "1a", 0.9155, 0.5848, 0.917], ["As", "1a", 0.9494, 0.6567, 0.6188], ["As", "1a", 0.9932, 0.7295, 0.3248], ["N", "1a", 0.7264, 0.2146, 0.3984]], "relaxed_in": "r²SCAN", "starting_structure": "a calculated one from the Open Quantum Materials Database"}, "ground_state": {"method": "r²SCAN", "program": "our DFT code", "energy_above_hull_meV_per_atom": 28, "magnetic_order": "none"}, "notes_on_the_results": {"notes": ["Charges from +1 to −1 were calculated, in a supercell of 108 atoms whose images lie 13.8 Å apart. There, at one mean-value k-point, away from Γ, VASP relaxed twelve defect structures with PBEsol, and then, with r²SCAN, the best at each charge that the defect held. A relaxation stops, often at its first step in the second functional, once it is predicted to gain under 4 meV more in the first or 8 meV in the second, and that gain is counted. One that runs out of steps may have up to 50 meV left. The size correction (after Kumagai and Oba) uses a static permittivity of 14.1. Of three sites it is on the one that is lowest at a charge of −1, by 0.63 and 0.74 eV in PBEsol. Its other charges were started only there, and on another site its levels may differ. Of the 27 sites that Ga has, only three were calculated.", "VASP then ran DD-RSH-CAM on two of the defect's structures and on the perfect cell, with the atoms held. Those are the states that were stable in r²SCAN or might become so, and the hybrid hasn't tested any other charge. The valence-band top is the perfect cell's highest level, moved by r²SCAN's step from its k-point to the true top, and the gap of 1.2 eV is DD-RSH-CAM's by our DFT code. DD-RSH-CAM's share of exact exchange falls from 100% at short range to 8% at long range, which is the inverse of the crystal's electronic permittivity, and is half way between at 0.4 Å.", "As the Fermi level rises through the gap, the defect's charge goes from 0 to −1. (0/−1) is shallow: no deeper state of its hole was found, and a hydrogen-like model with a calculated band mass of 0.35 free-electron masses binds it by roughly 0.024 eV. No positive state was found to be stable in the gap.", "Counting from the valence-band top, the study from r²SCAN's energies, in HSE06's gap of 1.1 eV, has (0/−1) shallow, about 0.024 eV from the valence-band top by a hydrogen-like model.", "At a charge of −1, it has 1 N at 2.08 Å and 3 As at 2.61 Å, where Ga had 1 N at 2.06 Å and 3 As at 2.49 Å.", "In DD-RSH-CAM some of the charge is in a band at a charge of 0, so that state is left out.", "These further numbers aren't settled. A state at a charge of 0 isn't counted, since some of the charge is in a band. If it is counted, then by DD-RSH-CAM's own states, at 0 and −1, (0/−1) lies 0.08 eV inside the valence band. The energy of so spread a hole depends on the cell. At its one k-point, the perfect crystal's highest filled level lies 0.38 eV below the valence-band top, and the hole gains up to 0.12 eV by exchange with itself.", "The remaining notes are on the crystal's structure and ground state.", "At its size, the gap in r²SCAN is typically 20 to 40% too narrow, by our tests, and can be under half the real one."]}, "run_times": {"this_property": ["Our DFT code, r²SCAN DFPT permittivity and Born charges with their ground state (54 atoms, 36 k-points, further k-points of its own for the field's response): 23 min on 16 vCPUs (AMD EPYC).", "Our DFT code, RPA@r²SCAN dielectric matrix at one q-point with its ground state (54 atoms, 2 k-points, 5,000 empty bands, 100 eV screening cutoff): 19 min on 16 vCPUs (AMD EPYC).", "Our DFT code, DD-RSH-CAM single point (54 atoms, 4 k-points): 9.9 min on 32 vCPUs (Intel Xeon).", "Our DFT code, r²SCAN single point (54 atoms, 12 k-points): 3.2 min on 4 vCPUs (Intel Xeon Platinum 8375C).", "Our DFT code, HSE06 single point (54 atoms, 4 k-points): 11 min on 32 vCPUs (AMD EPYC).", "Our DFT code, r²SCAN single point with band energies (54 atoms, 20 k-points, bands at 4 k-points): 61 s on 16 vCPUs (AMD EPYC).", "Our DFT code, r²SCAN DFPT Γ-point phonons, permittivity and Born charges with their ground state (54 atoms, 36 k-points, further k-points of its own for the field's response): 2.4 h on 16 vCPUs (AMD EPYC).", "pydefect, finite-size charge corrections, 12 runs: 2 to 3 s each on 4 vCPUs, summing to 25 s.", "Its runs, timed or not, include those on the perfect crystal, and the semilocal search for the defect's structures."]}}